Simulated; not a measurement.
{"formula": "CdAl2S4", "space_group": "I-4", "property": "dielectric response", "method": {"name": "r²SCAN perturbation theory, at 0 K", "program": "dft", "known_error": "In our tests against measurements, in r²SCAN, electronic permittivities of main-group and closed-shell compounds were typically 4% too high (65 crystals), and static ones under 20 were 4% off (85, mostly measured at room temperature)."}, "notes": ["The indices and the reflectance, at normal incidence, hold well below the gap and above the vibrations, and the polarisability is by Clausius and Mossotti's relation. A single permittivity is a mean over directions, and the single index and the reflectance follow from the mean electronic permittivity. The principal indices are listed lowest first, and the birefringence is their spread.", "Tensors have x along a and y in the plane of a and b, and a Born tensor is that of the atom at its site's listed position, with a row for each direction of the field. An element's sites are numbered in the structure's order.", "The listed frequencies are harmonic, at Γ and transverse, with each degenerate set given once. Stability away from Γ wasn't calculated.", "The static permittivity is for a cell that keeps its shape, so it leaves out any part from a piezoelectric strain.", "The remaining notes are on the crystal's structure and ground state.", "The gap in r²SCAN is typically 20 to 30% too narrow, by our tests."], "caution": "Some of these results are doubtful; see the notes after them.", "values": {"static_permittivity": 7.62, "electronic_permittivity": 4.65, "ionic_permittivity": 2.97, "refractive_index": 2.16, "principal_refractive_indices": [2.137, 2.166, 2.166], "birefringence": 0.029, "reflectance_below_the_gap": 0.134, "electronic_polarisability_Å3_per_formula_unit": 20.9, "static_permittivity_tensor": [[7.68, 0, 0], [0, 7.68, 0], [0, 0, 7.5]], "electronic_permittivity_tensor": [[4.69, 0, 0], [0, 4.69, 0], [0, 0, 4.57]], "born_charges_e": [{"site": "Cd", "mean": 2.18, "tensor": [[2.32, -0.17, 0], [0.17, 2.32, 0], [0, 0, 1.91]]}, {"site": "Al1", "mean": 2.6, "tensor": [[2.71, 0.39, 0], [-0.39, 2.71, 0], [0, 0, 2.39]]}, {"site": "Al2", "mean": 2.53, "tensor": [[2.35, 0, 0], [0, 2.35, 0], [0, 0, 2.9]]}, {"site": "S", "mean": -1.83, "tensor": [[-1.97, -0.38, -0.58], [-0.27, -1.72, 0.24], [-0.54, 0.33, -1.8]]}], "infrared_active_frequencies_cm-1": [91, 95, 183, 201, 255, 288, 405, 423, 446, 449], "permittivity_that_each_adds": [0.7, 0.14, 0.06, 0.23, 0.3, 0.17, 0.24, 0.53, 0.2, 0.41], "other_optical_frequencies_cm-1": [212, 305, 374], "highest_polar_longitudinal_frequency_cm-1": 501}, "measured": ["The measured highest Raman-active phonon that isn't an LO mode is 447 cm⁻¹, at room temperature, by Raman scattering, on a single crystal (Sans et al., Journal of Physical Chemistry C, 2014).", "A measured frequency includes anharmonicity, which a harmonic one leaves out, and a mode that the measurement doesn't see can lie higher.", "Measured: highest zone-centre phonon 449 cm⁻¹ (single crystal, Raman scattering).", "Measured: highest zone-centre phonon 446.9 cm⁻¹ (single crystal, Raman scattering at room temperature)."], "structure": {"cell": {"a": 5.597, "c": 10.163}, "sites": [["Cd", "2a", 0, 0, 0], ["Al", "2b", 0, 0, 0.5], ["Al", "2c", 0, 0.5, 0.25], ["S", "8g", 0.2361, 0.2202, 0.6339]], "relaxed_in": "r²SCAN", "starting_structure": "a measured one from the Crystallography Open Database"}, "ground_state": {"method": "r²SCAN", "program": "dft", "energy_above_hull_meV_per_atom": 0, "magnetic_order": "none"}, "notes_on_the_results": {"notes": ["The k-mesh may be coarse for the vibrations. It wasn't refined further, since a small error in their forces would change the static permittivity by under 4%.", "Of the 2.97 that the ions add to the mean permittivity, 0.70 comes from the vibration at 91 cm⁻¹ (kinetic energy 47% S, 42% Cd and 11% Al), 0.53 from that at 423 cm⁻¹ (60% Al and 40% S) and 0.41 from that at 449 cm⁻¹ (62% Al and 38% S). The polar vibrations' mean frequency, weighted by what each adds and taken over inverse squares, is 157 cm⁻¹.", "The lowest optical vibration's kinetic energy is 47% S, 42% Cd and 11% Al, and the highest one's 62% Al and 38% S."]}, "run_times": {"this_property": ["r²SCAN DFPT Γ-point phonons, permittivity and Born charges with their ground state (7 atoms, 4×4×4 k-mesh, further k-points of its own for the field's response): 22 s on 16 vCPUs (AMD EPYC)."]}}